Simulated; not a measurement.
{"formula": "Ta2Fe3Si", "space_group": "P6_3/mmc", "property": "band gap", "method": {"name": "HSE06, without phonons or spin–orbit coupling", "program": "dft", "known_error": "In our tests HSE06 closed several narrow gaps, of up to 0.3 eV, and an optical one of 0.75 eV. A zero can also be false where the real crystal has a lower symmetry."}, "notes": ["The remaining notes are on the crystal's structure and ground state.", "r²SCAN can give a metal moments that are too large, or that the real one lacks, and can choose the wrong order."], "values": {"band_gap_eV": 0.0}, "structure": {"cell": {"a": 4.802, "c": 7.917}, "sites": [["Ta", "4f", "1/3", "2/3", 0.0625], ["Fe", "6h", 0.8298, 0.6596, 0.25], ["Si", "2a", 0, 0, 0]], "relaxed_in": "r²SCAN", "starting_structure": "a calculated one from the Open Quantum Materials Database"}, "ground_state": {"method": "r²SCAN", "program": "dft", "energy_above_hull_meV_per_atom": 0, "band_gap_eV": 0.0, "band_gap_with_spin_orbit_eV": 0.0, "magnetic_order": "antiferromagnetic"}, "run_times": {"this_property": ["HSE06 single point with band energies (12 atoms, 144 k-points, bands at 7 k-points, spin-polarised): 2.4 min on 16 vCPUs (AMD EPYC).", "HSE06 single point (12 atoms, 144 k-points, spin-polarised): 71 s on 16 vCPUs (AMD EPYC).", "Together these used 57 vCPU-minutes."]}}